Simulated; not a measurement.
{"step": "SiCl2I* → SiCl2* + I*", "face": "TaSi₂(10-12)", "about": "Part of a network of reactions for the thermal atomic layer deposition of TaSi2 on itself. The slab was cut from the crystal at rev-vdW-DF2's lattice (a = 4.800, c = 6.586 Å), and is 7.6 Å thick, with its lowest 52% of atoms held and Si outermost. In rev-vdW-DF2 it had the lowest surface energy of 24 endings of 6 low-index faces that aren't polar, each in its smallest cell, at chemical potentials midway between those of the film's equilibria with its two neighbouring solids. In rev-vdW-DF2's tests of this slab with Cl, CO and an adatom, a finer k-mesh than the energies' moved an energy of adsorption by up to 0.009 eV (0.6%), a wider cell (where the site was the same) by 0.01 eV (0.7%), and more held layers by 0.06 eV (3.8%), where the percentages are of those energies' mean size.", "method": "Plane-wave PAW DFT in our DFT code. rev-vdW-DF2 made the structures and vibrations, from starts that learned potentials proposed, and r²SCAN+rVV10, optB88-vdW and RPBE are single points on those structures. optB88-vdW is close kin to rev-vdW-DF2, so their agreement shows little, and RPBE has no dispersion, so it binds large fragments too weakly. A star marks what is adsorbed. Each fragment is alone in its cell on a clean face, where a film that grows is crowded and rough. Energies are electronic, with no zero-point energy unless they say so. The slab is Ta27Si60, with its lowest 45 atoms held, in a cell of 1.53 nm² by 25 Å, with a dipole correction. Its k-mesh is 2×2 shifted for structures and 3×3 shifted for energies, which are extrapolated from a Gaussian smearing of 0.2 eV. Each energy had a search for lower electronic states. rev-vdW-DF2's also tested for a magnet, and the other methods have spin only where it found one. Wavenumbers are with the slab held still, so by the reduced mass the stretch of a bond to one of its atoms is too low, by up to about half where that atom is much the lighter. Reactants and products are each at their lowest found, and apart, from runs that aren't among those timed here. Atoms count as bonded within 1.22 times the sum of their covalent radii plus 0.1 Å, and hollows of different stacking aren't told apart.", "search": "The learned potential PET-MAD began 18 scans and 40 guesses with the bonds half made, and refined the lowest, which it also tried at 24 other places. Another learned potential climbed from 32 copies of the lowest tops. DFT tried 2 of the lowest paths, and a lower one may exist. Moves between sites and conformers are taken to be faster than the step. One calculator jumped between all these structures, which is the likely cause of any warning on its trajectory's energy.", "known_errors": ["Against 15 barriers of small molecules on Ru, Rh, Ir and NiAl, derived from measurements (three are those of functionals that match molecular beams, one of them RPBE), the mean absolute error was 0.41 eV (46% of the mean size) in rev-vdW-DF2, 0.50 (55%) in r²SCAN+rVV10, 0.35 (39%) in optB88-vdW and 0.16 (18%) in RPBE. On average rev-vdW-DF2 put the 7 from the gas 0.56 eV (77%) too low, the 5 splittings on the surface 0.29 eV (31%) too low and the 3 recombinations 0.28 eV (22%) too high. In rev-vdW-DF2, 29 differences between them of over 0.2 eV (0.87 on average) were 58% off, and 86% had the right sign. So rev-vdW-DF2 missed our pass mark (0.2 eV and 25%, with differences under 50% off and 85% right in sign). RPBE met it. Trends between faces are barely tested. No measured case had a halogen, a precursor or a large ligand, or was on Mo or a silicide.", "A random 162 steps were searched again on PET-MAD alone, about three times as hard and from another seed. In rev-vdW-DF2 its top was over 0.1 eV lower (about 14% of a typical barrier) in 24, and that much higher in 11. Only 10 of the lower ones were converged saddles that lead to the products, and those were at most 0.5 eV lower.", "As a test of the program alone, VASP made r²SCAN+rVV10 single points on the same structures for 1099 steps of smaller fragments without spin. Its barriers differed from our DFT code's by a mean 0.004 eV (0.6% of their mean size), and by at most 0.03."], "outcome": "The top is a saddle that was converged on DFT's forces, with a negative curvature along its mode. DFT relaxations from its two sides gave the structures before and after it. Those could stop at 0.05 eV/Å, so either may be a shelf and no true minimum.", "top_above_the_reactants_eV": {"rev-vdW-DF2": 0.09, "r²SCAN+rVV10": 0.08, "optB88-vdW": 0.09, "RPBE": 0.11, "range": "0.03 eV, of values near zero (0.01 eV without RPBE)"}, "reaction_energy_eV": {"rev-vdW-DF2": -0.36, "r²SCAN+rVV10": -0.45, "optB88-vdW": -0.37, "RPBE": -0.24, "range": "0.21 eV, 59% of their mean size (0.09 eV without RPBE)", "signs": "agree"}, "rates": {"about": "By transition-state theory, at kT/h over the highest in free energy of the top and the two sides, with no tunnelling, diffusion or count of equivalent paths. Where two fragments meet, a constant is per site, and is to be multiplied by both coverages. The adsorbate's atoms vibrate harmonically on a rigid slab, with imaginary modes and those under 50 cm⁻¹ raised to that, which understates the entropy of what is loosely bound.", "°C": [200, 300, 400], "forward": {"rev-vdW-DF2_zero_point_change_to_the_top_eV": -0.01, "rev-vdW-DF2_prefactor_over_the_top_at_300_°C_per_s": "3.9e+12", "log10_rate_constant_per_s": {"rev-vdW-DF2": [11.7, 11.9, 12.0], "r²SCAN+rVV10": [11.8, 11.9, 12.0], "optB88-vdW": [11.7, 11.9, 12.0], "RPBE": [11.5, 11.7, 11.9], "range": [0.3, 0.2, 0.1], "range_without_RPBE": [0.1, 0.0, 0.0]}}, "backward": {"rev-vdW-DF2_zero_point_change_to_the_top_eV": -0.01, "rev-vdW-DF2_prefactor_over_the_top_at_300_°C_per_s": "4.6e+12", "log10_rate_constant_per_s": {"rev-vdW-DF2": [8.0, 8.8, 9.4], "r²SCAN+rVV10": [7.1, 8.1, 8.8], "optB88-vdW": [7.9, 8.7, 9.3], "RPBE": [9.1, 9.7, 10.2], "range": [2.0, 1.6, 1.4], "range_without_RPBE": [0.9, 0.7, 0.6]}}}, "in_rev-vdW-DF2": {"apart": {"SiCl2I*": "Si to 1 Ta; I to 1 Si and 1 Ta", "SiCl2*": "Si to 1 Si and 1 Ta", "I*": "I to 1 Si and 2 Ta"}, "along_the_path": {"before": {"eV_against_the_top_on_the_structures_mesh": -0.08, "parting_Si2–I4_Å": 2.72, "bonded": "Si to 1 Ta; I to 1 Si and 1 Ta"}, "top": {"eV_against_the_top_on_the_structures_mesh": 0.0, "parting_Si2–I4_Å": 3.31, "bonded": "Si to 1 Ta; I to 1 Si and 1 Ta"}, "after": {"eV_against_the_top_on_the_structures_mesh": -0.1, "parting_Si2–I4_Å": 4.2, "bonded": "Si to 1 Si and 1 Ta; I to 1 Si and 1 Ta"}}, "at_the_top": {"bonds_to_the_slab_Å": {"Si2–Ta(s)": [2.51], "I4–Si(s)": [2.82], "I4–Ta(s)": [3.04]}, "own_bonds_Å": {"Cl1–Si2": 2.09, "Si2–Cl3": 2.08}, "bader_charge_e": -0.54, "bader_charges_e": {"Cl1": -0.73, "Si2": 1.3, "Cl3": -0.73, "I4": -0.38}, "work_function_eV": {"clean": 4.94, "with_it": 5.05}, "d_band_centre_of_the_bonded_atoms_when_clean_eV": 0.62, "largest_move_of_a_slab_atom_Å": 0.18, "wavenumbers_cm-1": "52i 33 41 44 54 89 123 131 150 236 493 509", "structure_Å": "Cl1 0.00 0.00 3.01; Si2 0.89 1.39 1.73; Cl3 2.30 2.27 2.99; I4 -1.37 3.82 1.77; Ta(s) 0.78 1.47 -0.77; Ta(s) -0.62 4.38 -1.12; Si(s) -3.10 3.28 -0.39"}}, "notes_on_the_results": {"doubts": ["I* moves an atom of the slab by 1.39 Å, so it doesn't simply lie on the face as that was cut."]}, "run_times": ["a search for a fragment's poses with the learned potential PET-MAD (91 atoms): 506 s on 16 vCPUs (AMD EPYC).", "a search for a step's saddles with the learned potential PET-MAD (91 atoms): 529 s on 16 vCPUs (AMD EPYC).", "rev-vdW-DF2 search for a saddle and its ends in our DFT code, with the learned potential PET-MAD choosing the steps (91 atoms): 1,062 s on 16 vCPUs (AMD EPYC).", "rev-vdW-DF2 relaxation of a slab in our DFT code (87 atoms): 36 s on 16 vCPUs (AMD EPYC).", "rev-vdW-DF2 single point on a slab in our DFT code, with a search for lower electronic states, 3 runs (87 to 91 atoms): 24 to 473 s each on 16 vCPUs (AMD EPYC).", "r²SCAN+rVV10 single point on a slab in our DFT code, with a search for lower electronic states, 2 runs (87 to 91 atoms): 135 to 265 s each on 16 vCPUs (AMD EPYC).", "optB88-vdW single point on a slab in our DFT code, with a search for lower electronic states, 2 runs (87 to 91 atoms): 43 to 110 s each on 16 vCPUs (AMD EPYC).", "RPBE single point on a slab in our DFT code, with a search for lower electronic states, 2 runs (87 to 91 atoms): 48 to 100 s each on 16 vCPUs (AMD EPYC).", "searches for saddles and their ends with a learned potential, and not DFT (91 atoms): 9 s on one shared H100.", "rev-vdW-DF2 force constants of an adsorbate by finite differences in our DFT code (91 atoms): 594 s on 16 vCPUs (AMD EPYC)."]}